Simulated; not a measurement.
{"formula": "K3Sc2UTe6", "space_group": "C2/m", "property": "electric field gradients and quadrupole couplings", "method": {"name": "r²SCAN+rVV10", "program": "dft", "known_error": "In our tests on 74 crystals, none a known magnet or with a U, 83 quadrupole couplings lay typically 10% from the measured ones, but small ones can be far off, and in four salts with nearly degenerate d orbitals Fe's Mössbauer splittings were mostly 1.6 to 3 times too large."}, "notes": ["The gradients are for atoms at rest. Vzz is the tensor's principal value of largest size. A coupling is the size of eQVzz/h, for the isotope's tabulated quadrupole moment Q (Stone, IAEA, INDC(NDS)-0833, 2021). A site's number counts its element's sites in the structure's order.", "Spin–orbit coupling is left out, which can move the gradients at and beside U and Te. In our tests it moved some heavy elements' by next to nothing, and Bi's in Bi₂Se₃ by over half.", "The gradients are those of the magnetic state, whose order, uneven filling of the orbitals or slight distortion can give a site a gradient or an asymmetry that the structure's symmetry forbids. Where it makes a site's atoms differ, the largest is given. An NQR line leaves out the hyperfine field of that order, which would split it.", "The remaining notes are on the crystal's structure and ground state.", "A partly filled 5f shell has several states in r²SCAN, and a calculation can end in one that is up to 0.1 eV per atom above the lowest, with another gap and another ranking of the magnetic orders.", "The ground state's moments on uranium are the spins alone, without the orbital moments that spin–orbit coupling brings. The real moments on uranium, and their order, may be quite different, or they may vanish.", "r²SCAN+rVV10 can choose the wrong magnetic order, or give one to a crystal that really has none."], "caution": "The crystal's structure or ground state is in some doubt; see the notes after the results.", "values": {"sites": {"K1": {"Vzz_1e21_V_per_m2": -1.32, "asymmetry": 0.09, "isotope": "39K", "quadrupole_coupling_size_MHz": 1.92, "highest_NQR_line_MHz": 0.964}, "K2": {"Vzz_1e21_V_per_m2": -1.13, "asymmetry": 0.25, "isotope": "39K", "quadrupole_coupling_size_MHz": 1.64, "highest_NQR_line_MHz": 0.829}, "Sc": {"Vzz_1e21_V_per_m2": -0.23, "asymmetry": 0.32, "Vzz_axis": "at 53° to its shortest bond (to Te)", "isotope": "45Sc", "quadrupole_coupling_size_MHz": 1.21, "highest_NQR_line_MHz": 0.257}, "U": {"Vzz_1e21_V_per_m2": null}, "Te1": {"Vzz_1e21_V_per_m2": -7.38, "asymmetry": 0.3}, "Te2": {"Vzz_1e21_V_per_m2": -7.28, "asymmetry": 0.27}}}, "structure": {"cell": {"a": 7.598, "b": 13.161, "c": 8.477, "beta": 107.46}, "sites": [["K", "2a", 0, 0, 0], ["K", "4g", 0, 0.3391, 0], ["Sc", "4h", 0, 0.1675, 0.5], ["U", "2d", 0, 0.5, 0.5], ["Te", "4i", 0.2169, 0, 0.7045], ["Te", "8j", 0.2448, 0.3244, 0.7067]], "relaxed_in": "r²SCAN+rVV10", "starting_structure": "a calculated one from the Alexandria database"}, "ground_state": {"method": "r²SCAN+rVV10", "program": "dft", "energy_above_hull_meV_per_atom": 10, "magnetic_order": "antiferromagnetic"}, "notes_on_the_results": {"notes": ["In 10²¹ V/m², Vzz comes out as +2.69 (asymmetry 0.26) at U. That isn't given as a value, since the f shell may be partly filled, and this calculation can't be relied on for which of its orbitals are filled.", "The remaining notes are on the crystal's structure and ground state.", "The ground state's band edges weren't searched for again with spin–orbit coupling, so its gap with that may be too wide.", "In r²SCAN+rVV10, a gap as narrow as this crystal's is often half the real one, or less."]}, "run_times": {"this_property": ["r²SCAN+rVV10 single point with electric field gradients (24 atoms, 64 k-points, spin-polarised): 4.4 min on 16 vCPUs (Intel Xeon)."]}}